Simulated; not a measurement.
{"property": "core-level binding energies and their shifts (XPS)", "surface": "bare Rh(111)", "species": "SiMe3(NHSiMe3) (hexamethyldisilazane), after a reaction on the surface. It is split into C4H13NSi2 (bonded to the surface's Rh) and 2 × CH3 (bonded to the surface's Rh). Within the adsorbate 2 Si–C bonds opened.", "structure_from": "r²SCAN+rVV10 in our DFT code relaxed it, after a search with a learned potential. That search was for the whole adsorbate and met this product on the way, so other products may lie lower, and the barrier to it wasn't calculated. In that functional it lies at -1.96 eV from the clean slab and the free adsorbate.", "series": ["Core levels of the products of the adsorption of trimethylsilyl compounds, Me3SiX, on bare Rh(111), changing the group X", "Core levels of the products of the adsorption of SiMe3(NHSiMe3) on the close-packed faces of bare metals, changing the metal"], "slab": "The slab was cut from the bulk crystal, with 4 atomic layers. The lowest 2 are held at the bulk's places. Here its cell has 64 Rh, 2 Si, 6 C, 19 H and N in all, on 0.99 nm², which makes 1.01 of the added species per nm².", "definition": "A binding energy is the energy that takes one electron out of that atom's core shell, with the other electrons relaxed and the nuclei held, as in the main line of an X-ray photoelectron spectrum (XPS). It counts from the Fermi level. For a shift from a gas, the clean face's work function is added. A shift is this line less the other, so that a positive one is a higher binding energy. Its initial-state part is the change in the depth of the shell's Kohn–Sham level without a hole, and its final-state part is the rest, which is negative where the hole is better screened. Satellites, multiplets and vibrations are left out.", "method": "Plane-wave PAW DFT in VASP 6.6.1, in r²SCAN, RPBE and PBEsol, all on that one structure, with a cutoff of 450 eV, real-space projectors, Gaussian smearing of 0.15 eV, a Γ-centred 3×3 mesh, and the Coulomb kernel cut off across the vacuum. The PAW files are Rh, Si_GW, C, H and N_GW. Each energy is the difference of two self-consistent total energies, with and without the hole (ΔSCF). The hole is spherical and has no spin, and the rest of the core is frozen. The runs have no spin. The electron goes to the Fermi level. Our own classical correction, for a charge and its mirror image with the calculated dipole, takes out the repulsion of the hole's periodic images. Charges are Bader's, from critic2, and count the hole's own. They're only a rough guide to a shift, since a hole makes its atom's basin swell, and the border between two atoms of one element moves easily. So a species' gain of Bader electrons overstates what the hole draws from the slab, most of all where its atom is bonded to the surface. A bond here is a distance within about 0.4 Å of the sum of two covalent radii. For H that is 0.3 Å, so a line's fragment may be named without an H that bridges to the surface.", "scale": "The calculation gives only differences, so each functional is made to match one measured line of each element, which no shift depends on: Si 2p3/2 at 107.1 eV in SiH4 gas (our estimate from the 107.3 eV that Ozaki et al., 2016 give for Si 2p, which we take for the doublet's centre); N 1s at 405.52 eV in NH3 gas (as given by Jana and Herbert, 2023); C 1s at 290.84 eV in CH4 gas (as given by Wang and Chong, 2025); Rh 3d5/2 at 307.2 eV from the Fermi level in rhodium (as given by the X-Ray Data Booklet).", "known_errors": "Our lab check was on faces of metals, clean and with atoms or small molecules. r²SCAN missed 19 measured shifts of the substrate's own top atoms by 0.07 eV on average, or 20% of their mean size (RPBE by 0.06 eV and PBEsol by 0.06 eV), and by 0.1 at most, and had the right sign in 15 of the 15 of 0.2 eV or more. It missed 34 binding energies by 0.20 eV on average, or 0.05% (RPBE by 0.26 eV and PBEsol by 0.27 eV), and by 0.7 at most. In a change of those from one species or surface to another it missed by 0.29 eV, or 23% of the changes' mean size. That met our own marks. It had no case like this one, with such a species on this sort of substrate, so these values' errors may be larger. On the molecules by which we chose the PAW files, r²SCAN's shifts differed on average from those of all-electron PySCF, whose whole core relaxes, by 0.18 eV for Si (7%; 6 molecules; 0.11 eV in the final-state part alone), 0.04 eV for N (1%; 8 molecules; 0.02 eV in the final-state part alone) and 0.05 eV for C (1%; 10 molecules; 0.03 eV in the final-state part alone). No all-electron calculation has tested the frozen core of Rh. In tests on Al, Cu or Ru, a line moved by 0.02 eV on average and 0.07 at most with the holes twice as far apart, at the same coverage (6 holes, in PBEsol); by 0.01 eV on average and 0.02 at most with a finer k-mesh (6 holes, in PBEsol); by 0.04 eV on average and 0.14 at most with a cutoff of 600 eV and exact projectors (6 holes, in r²SCAN). At the top of a tall species the holes' distance moved one by 0.11 eV. No thicker slab of a metal was tested. No shift of a surface species from a free molecule was checked against measurements, and such a one also has the error of the face's vacuum level. The lines are for this coverage, and include the field of the species in the other cells. In three PBEsol tests outside metals, a quarter of the coverage moved a line by 0.14 to 0.37 eV, or 14 to 27% of the species' change to the vacuum level. A line also depends on its structure: bonds 0.02 Å shorter moved one molecule's Hf 4f by 0.22 eV.", "substrate": {"about": "Its own lines are of a hole in a supercell of 64 atoms of the bulk crystal, at the slab's calculated lattice. The scales' crystals have lattices of their own, so even a pure metal's line can differ a little from the one that sets its scale.", "binding_energy_eV": {"Rh 3d5/2": {"r²SCAN": 307.22, "RPBE": 307.22, "PBEsol": 307.22}}, "clean_face's_work_function_eV": {"r²SCAN": 5.14, "RPBE": 4.97, "PBEsol": 5.29}, "work_function_with_the_species_in_r²SCAN_eV": 3.65}, "lines": [{"line": "Si 2p3/2", "atom": "Si1", "which_is": "Si in C4H13NSi2, bonded to N and C, and to 3 Rh of the surface", "atoms_like_it_with_itself": 1, "bond_lengths_ang": {"N": [1.8], "C": [1.88], "surface Rh": [2.27, 2.27, 2.63]}, "height_over_the_clean_face's_outermost_heavy_atom_ang": 1.9, "binding_energy_eV": {"r²SCAN": 100.02, "RPBE": 100.04, "PBEsol": 100.08}, "shifts": [{"from": "free SiMe3(NHSiMe3)'s Si bonded to N and 3 C", "eV": {"r²SCAN": -0.73, "RPBE": -0.79, "PBEsol": -0.51}, "initial-state_part_in_r²SCAN_eV": 2.23, "final-state_part_in_r²SCAN_eV": -2.96}], "in_r²SCAN": {"bader_charge_without_and_with_the_hole_e": [2.27, 1.24], "species'_gain_of_bader_electrons_with_the_hole": 1.58, "correction_for_the_hole's_images_already_included_eV": -0.01}}, {"line": "N 1s", "atom": "N2", "which_is": "N in C4H13NSi2, bonded to H and 2 Si, and to Rh of the surface", "atoms_like_it_with_itself": 1, "bond_lengths_ang": {"H": [1.02], "Si": [1.78, 1.8], "surface Rh": [2.22]}, "height_over_the_clean_face's_outermost_heavy_atom_ang": 2.3, "binding_energy_eV": {"r²SCAN": 398.07, "RPBE": 398.07, "PBEsol": 398.14}, "shifts": [{"from": "free SiMe3(NHSiMe3)'s N bonded to H and 2 Si", "eV": {"r²SCAN": 0.1, "RPBE": 0.01, "PBEsol": 0.23}, "initial-state_part_in_r²SCAN_eV": 2.81, "final-state_part_in_r²SCAN_eV": -2.71}], "in_r²SCAN": {"bader_charge_without_and_with_the_hole_e": [-1.83, -1.56], "species'_gain_of_bader_electrons_with_the_hole": 0.73, "correction_for_the_hole's_images_already_included_eV": -0.02}}, {"line": "C 1s", "atom": "C3", "which_is": "C in CH3, bonded to 3 H, and to 2 Rh of the surface", "atoms_like_it_with_itself": 2, "bond_lengths_ang": {"H": [1.09, 1.1, 1.17], "surface Rh": [2.14, 2.26]}, "height_over_the_clean_face's_outermost_heavy_atom_ang": 1.9, "binding_energy_eV": {"r²SCAN": 283.98, "RPBE": 284.02, "PBEsol": 284.07}, "shifts": [{"from": "free SiMe3(NHSiMe3)'s C bonded to 3 H and Si", "eV": {"r²SCAN": -0.48, "RPBE": -0.56, "PBEsol": -0.28}, "initial-state_part_in_r²SCAN_eV": 2.82, "final-state_part_in_r²SCAN_eV": -3.3}], "in_r²SCAN": {"bader_charge_without_and_with_the_hole_e": [-0.32, -1.07], "species'_gain_of_bader_electrons_with_the_hole": 0.8, "range_of_the_like_atoms'_initial-state_shifts_from_this_one_eV": [0.0, 0.06], "correction_for_the_hole's_images_already_included_eV": -0.01}}, {"line": "Si 2p3/2", "atom": "Si4", "which_is": "Si in C4H13NSi2, bonded to N and 3 C", "atoms_like_it_with_itself": 1, "bond_lengths_ang": {"N": [1.78], "C": [1.86, 1.86, 1.87]}, "height_over_the_clean_face's_outermost_heavy_atom_ang": 3.5, "doubt": "With a hole in every cell the work function is under 2 eV, so the species probably draws too many electrons. In one such test, putting the holes twice as far apart cut those by 30%, and the line by 0.11 eV.", "binding_energy_eV": {"r²SCAN": 100.94, "RPBE": 100.9, "PBEsol": 100.82}, "shifts": [{"from": "free SiMe3(NHSiMe3)'s Si bonded to N and 3 C", "eV": {"r²SCAN": 0.18, "RPBE": 0.06, "PBEsol": 0.22}, "initial-state_part_in_r²SCAN_eV": 1.89, "final-state_part_in_r²SCAN_eV": -1.71}], "in_r²SCAN": {"bader_charge_without_and_with_the_hole_e": [2.85, 2.11], "species'_gain_of_bader_electrons_with_the_hole": 0.61, "correction_for_the_hole's_images_already_included_eV": -0.11}}, {"line": "C 1s", "atom": "C5", "which_is": "C in C4H13NSi2, bonded to 3 H and Si", "atoms_like_it_with_itself": 4, "bond_lengths_ang": {"H": [1.09, 1.09, 1.1], "Si": [1.86]}, "height_over_the_clean_face's_outermost_heavy_atom_ang": 3.6, "doubt": "With a hole in every cell the work function is under 2 eV, so the species probably draws too many electrons. In one such test, putting the holes twice as far apart cut those by 30%, and the line by 0.11 eV.", "binding_energy_eV": {"r²SCAN": 284.28, "RPBE": 284.29, "PBEsol": 284.2}, "shifts": [{"from": "free SiMe3(NHSiMe3)'s C bonded to 3 H and Si", "eV": {"r²SCAN": -0.17, "RPBE": -0.29, "PBEsol": -0.15}, "initial-state_part_in_r²SCAN_eV": 1.64, "final-state_part_in_r²SCAN_eV": -1.81}], "in_r²SCAN": {"bader_charge_without_and_with_the_hole_e": [-0.81, -1.44], "species'_gain_of_bader_electrons_with_the_hole": 0.54, "range_of_the_like_atoms'_initial-state_shifts_from_this_one_eV": [-0.12, 0.19], "correction_for_the_hole's_images_already_included_eV": -0.11}}, {"line": "Rh 3d5/2", "atom": "Rh6", "which_is": "surface Rh bonded to H and 9 Rh, and to C of the species", "atoms_like_it_with_itself": 2, "bond_lengths_ang": {"H": [1.82], "Rh": "2.62 to 2.76", "species C": [2.29]}, "height_over_the_clean_face's_outermost_heavy_atom_ang": 0.0, "binding_energy_eV": {"r²SCAN": 307.12, "RPBE": 307.1, "PBEsol": 307.09}, "shifts": [{"from": "the substrate's own line", "eV": {"r²SCAN": -0.1, "RPBE": -0.12, "PBEsol": -0.12}, "initial-state_part_in_r²SCAN_eV": -0.2, "final-state_part_in_r²SCAN_eV": 0.1}], "in_r²SCAN": {"bader_charge_without_and_with_the_hole_e": [0.03, -0.09], "correction_for_the_hole's_images_already_included_eV": 0.0}}, {"line": "Rh 3d5/2", "atom": "Rh7", "which_is": "surface Rh bonded to 9 Rh, and to C and Si of the species", "atoms_like_it_with_itself": 2, "bond_lengths_ang": {"Rh": "2.63 to 2.86", "species C": [2.14], "species Si": [2.27]}, "height_over_the_clean_face's_outermost_heavy_atom_ang": 0.2, "binding_energy_eV": {"r²SCAN": 307.35, "RPBE": 307.3, "PBEsol": 307.25}, "shifts": [{"from": "the substrate's own line", "eV": {"r²SCAN": 0.13, "RPBE": 0.08, "PBEsol": 0.03}, "initial-state_part_in_r²SCAN_eV": -0.23, "final-state_part_in_r²SCAN_eV": 0.36}], "in_r²SCAN": {"bader_charge_without_and_with_the_hole_e": [-0.32, -0.36], "correction_for_the_hole's_images_already_included_eV": 0.0}}, {"line": "Rh 3d5/2", "atom": "Rh8", "which_is": "surface Rh bonded to 9 Rh, and to N and Si of the species", "atoms_like_it_with_itself": 1, "bond_lengths_ang": {"Rh": "2.64 to 2.81", "species N": [2.22], "species Si": [2.63]}, "height_over_the_clean_face's_outermost_heavy_atom_ang": 0.1, "binding_energy_eV": {"r²SCAN": 307.12, "RPBE": 307.09, "PBEsol": 307.09}, "shifts": [{"from": "the substrate's own line", "eV": {"r²SCAN": -0.1, "RPBE": -0.13, "PBEsol": -0.13}, "initial-state_part_in_r²SCAN_eV": -0.23, "final-state_part_in_r²SCAN_eV": 0.13}], "in_r²SCAN": {"bader_charge_without_and_with_the_hole_e": [0.07, -0.04], "correction_for_the_hole's_images_already_included_eV": 0.0}}], "agreement_of_the_functionals": {"shifts_whose_sign_they_agree_on": 4, "shifts_whose_sign_they_disagree_on": 0, "other_shifts_within_0.1_eV_of_zero_in_one_or_more": 4, "their_mean_span": "0.15 eV, or 62% of the shifts' mean size"}, "clean_face's_top_atoms'_binding_energies_in_r²SCAN_eV": ["Rh bonded to 9 Rh, 0.0 Å deep: 306.79", "Rh bonded to 12 Rh, 2.2 Å deep: 307.41"], "structure": {"about": "In Å, with z along the outward normal. The atoms with lines are numbered, and the rest of the species and the slab's nearest atoms follow.", "cell_ang": [[10.714, 0.0, 0.0], [-5.357, 9.279, 0.0], [0.0, 0.0, 23.0]], "atoms": ["Si1 0.00 0.00 0.00", "N2 1.42 -1.03 0.40", "C3 0.75 2.80 -0.05", "Si4 2.71 -0.84 1.63", "C5 3.36 0.90 1.65", "Rh6 -2.40 -3.27 -1.89", "Rh7 0.30 1.49 -1.69", "Rh8 1.67 -0.94 -1.80", "H 1.35 3.79 -0.10", "H -0.19 3.13 0.42", "H 1.35 2.26 0.69", "C -1.90 -2.06 -0.01", "H -2.50 -3.05 -0.08", "H -2.62 -1.42 0.52", "H -1.11 -2.37 0.68", "C -0.79 0.53 1.62", "H -0.11 1.15 2.21", "H -1.06 -0.34 2.22", "H -1.69 1.10 1.41", "C 4.07 -2.06 1.32", "C 1.92 -1.25 3.28", "H 3.68 -3.05 1.05", "H 4.68 -2.17 2.22", "H 4.73 -1.75 0.50", "H 3.57 1.28 0.64", "H 2.70 1.61 2.16", "H 4.32 0.91 2.19", "H 2.67 -1.21 4.07", "H 1.51 -2.26 3.27", "H 1.12 -0.56 3.54", "H 1.13 -2.01 0.44", "Rh 1.64 3.74 -1.89", "Rh -1.14 -0.98 -1.70", "Rh -1.12 3.75 -1.94", "Rh -2.41 -4.78 -4.03", "Rh 4.30 -0.91 -1.94", "Rh 3.01 1.40 -1.94", "Rh 2.95 -3.25 -1.94", "Rh -3.73 -2.47 -4.09", "Rh -1.05 -2.46 -4.08", "Rh -1.03 -5.57 -1.93", "Rh 2.93 -0.15 -4.06", "Rh -5.11 -3.21 -1.95", "Rh 0.31 -3.28 -1.95", "Rh 1.61 -2.44 -4.07", "Rh 0.27 -0.14 -4.00", "Rh -2.42 1.41 -1.91", "Rh -3.79 -0.88 -1.95", "Rh 1.62 2.17 -4.07", "Rh -1.04 2.16 -4.06", "Rh -5.07 1.41 -1.93"]}, "run_times": ["the ground state of a slab in VASP, in PBEsol and then RPBE and then r²SCAN (92 atoms): 1,610 s on 16 vCPUs (AMD EPYC).", "a core hole of a slab in VASP, in PBEsol and then RPBE and then r²SCAN, 8 runs (92 atoms): 1,788 to 4,080 s each on 16 vCPUs (AMD EPYC, Intel Xeon)."]}